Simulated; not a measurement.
{"formula": "TaNi6In", "space_group": "P4/mmm", "property": "Bader charges", "method": {"name": "r²SCAN, with Bader's analysis of the density", "program": "our DFT code", "known_error": "In our tests on over 100 crystals, our DFT code's and VASP's mean charges of an element differed by 0.01 e in the median, and by about 0.3 e at most, in perchlorates, where our DFT code's match a calculation with all the electrons."}, "notes": ["Sites are numbered by element in the order of the structure's list, and are given only where an element's atoms differ by 0.05 e or more.", "A Bader charge is not an oxidation state: in a salt it's usually smaller, and in an alloy it also counts how the atoms share the space.", "Our own script averages the atoms' charges, and gives any maximum of the density on a bond between two like atoms of a non-metal or metalloid to those atoms.", "Electrons between the atoms, as in an electride, count as an atom's unless the density has a maximum there.", "The values leave out spin–orbit coupling."], "values": {"mean_charges_e": {"Ta": 1.36, "Ni": -0.32, "In": 0.53}, "charges_of_unlike_sites_e": {"Ni1": -0.39, "Ni2": -0.21, "Ni3": -0.32}, "mean_basin_volumes_Å3": {"Ta": 12.3, "Ni": 11.9, "In": 14.2}}, "structure": {"cell": {"a": 3.661, "c": 7.322}, "sites": [["Ta", "1a", 0, 0, 0], ["Ni", "1c", 0.5, 0.5, 0], ["Ni", "1d", 0.5, 0.5, 0.5], ["Ni", "4i", 0, 0.5, 0.2402], ["In", "1b", 0, 0, 0.5]], "relaxed_in": "r²SCAN", "starting_structure": "a calculated one, made by putting other elements into a structure from the Materials Project or the Crystallography Open Database and relaxing it with the learned potential PET-OMat"}, "ground_state": {"method": "r²SCAN", "program": "our DFT code", "energy_above_hull_meV_per_atom": 0, "magnetic_order": "none"}, "run_times": {"this_property": ["Our DFT code, r²SCAN single point with Bader charges (8 atoms, 968 k-points): 33 s on 4 vCPUs (AMD EPYC)."]}}